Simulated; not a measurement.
{"formula": "Pd12Cu6Al", "space_group": "R-3", "property": "relaxed structure and formation energy", "method": {"name": "r²SCAN", "program": "dft", "known_error": "On alloys and other crystals with few anions or none in our tests, it missed measured formation enthalpies by 0.05 eV per atom and volumes by 1.5% on average. Its competing phases and elements may have used any of our builds. Put on one zero, their energies agreed within 0.13 meV per atom in nine of ten, but about one magnetic run in fifty ended in another state."}, "notes": ["A learned potential took the relaxation's first steps, and DFT finished it. No distortion of lower symmetry was looked for, except any that an order of spins or orbitals brings, so the crystal may be unstable against one.", "The hull is built from a list of measured and predicted phases of these elements, in the same method. Most of those were relaxed by a learned potential and then loosely by DFT, which in a few left the potential's cell as it was.", "In our tests the cohesive energies of 22 transition metals missed by 0.4 eV per atom on average, and a compound carries its elements' errors in proportion.", "The states at the Fermi level are averaged over about 0.1 eV.", "A label such as Pd1 counts that element's sites, in the structure's order.", "The formation energy is relative to fcc Pd (ferromagnetic in r²SCAN, unlike the real metal; the moments lower that metal by about 10 meV per Pd atom), fcc Cu and fcc Al.", "Our list of phases has no other structure of this formula, so none was compared."], "values": {"formation_energy_eV_per_atom": -0.194, "energy_above_hull_meV_per_atom": 33, "cohesive_energy_eV_per_atom": 4.2, "band_gap_eV": 0.0, "states_at_fermi_level_per_eV_per_atom": 0.63, "unenhanced_sommerfeld_coefficient_mJ_per_K2_per_mol_of_atoms": 1.49, "density_g_per_cm3": 10.64, "volume_Å3_per_atom": 13.85, "magnetic_order": "none", "dimensions_of_bonding": 3, "is_polar": false, "nearest_neighbours_Å": {"Pd–Cu": 2.65, "Pd–Pd": 2.66, "Pd–Al": 2.71}, "neighbours": {"Pd1": "4 Cu at 2.65 to 2.73 Å, 7 Pd at 2.66 to 2.74 Å and 1 Al at 2.71 Å [cuboctahedron]", "Pd2": "6 Pd at 2.66 to 2.74 Å, 5 Cu (1 at 2.67, 3 at 2.68 and 1 at 2.71 Å) and 1 Al at 2.71 Å [cuboctahedron]", "Cu": "9 Pd at 2.65 to 2.73 Å and 3 Cu (2 at 2.69 and 1 at 2.70 Å) [cuboctahedron]", "Al": "12 Pd at 2.71 Å [cuboctahedron]"}, "shortest_distances_of_other_pairs_Å": {"Cu–Al": 3.81}, "lowest_mixture_of_other_formulas": [{"formula": "Pd6Cu2Al", "space_group": "Fmmm", "share_of_atoms": 0.474, "formation_energy_eV_per_atom": -0.371, "structure_is_from": "Alexandria"}, {"formula": "PdCu", "space_group": "Pm-3m", "share_of_atoms": 0.421, "formation_energy_eV_per_atom": -0.124, "structure_is_from": "the Materials Project"}, {"formula": "Pd", "share_of_atoms": 0.105}], "energy_above_that_mixture_meV_per_atom": 33}, "structure": {"cell": {"a": 11.736, "c": 6.618}, "sites": [["Pd", "18f", 0.0147, 0.1411, 0.6667], ["Pd", "18f", 0.0684, 0.5606, 0.6707], ["Cu", "18f", 0.0347, 0.2812, 0.3312], ["Al", "3a", 0, 0, 0]], "relaxed_in": "r²SCAN", "before_relaxation": {"source": "a calculated one from the Alexandria database", "space_group": "R-3", "cell": {"a": 11.868, "c": 6.71}, "sites": [["Pd", "18f", 0.0147, 0.1409, 0.6669], ["Pd", "18f", 0.0688, 0.5608, 0.6701], ["Cu", "18f", 0.0347, 0.2811, 0.3319], ["Al", "3a", 0, 0, 0]]}}, "notes_on_the_results": {"notes": ["The relaxed crystal is itself among the listed phases, one from Alexandria.", "No lower state came from starting with parallel or opposed spins."]}, "run_times": {"relaxation_and_ground_state": ["The learned potential PET-MAD, first guess at the structure, which DFT may not use (19 atoms): 13 s on 4 vCPUs (AMD EPYC).", "r²SCAN single point, 2 runs (19 atoms): 28 s (135 k-points, light settings) and 37 s (32 k-points, spin-polarised) on 4 vCPUs (Intel Xeon).", "r²SCAN single point, 10 runs: from 13 s to 78 s (both of those: 19 atoms, 135 k-points, spin-polarised, light settings) on 16 vCPUs (Intel Xeon), summing to 5.0 min.", "r²SCAN relaxation (19 atoms, 175 k-points, 4 steps): 9 s on 16 vCPUs (AMD EPYC).", "r²SCAN single point with band energies (19 atoms, 200 k-points, bands at 154 k-points): 47 s on 16 vCPUs (Intel Xeon).", "Together these used 1.7 vCPU-hours."]}}